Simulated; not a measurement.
{"property": "binding of a point defect to a dislocation", "host": "GaAs", "host_structure": "zinc-blende", "dislocation": "Frank partial of vacancy type", "burgers_vector": "1/3⟨111⟩, 3.27 Å long", "line": "⟨110⟩", "fault_plane": "{111}", "core": "As core", "form": "a bonding that the learned potential proposed, split or spread over 10 Å", "defect": "Cu in place of Ga", "series": ["Substitutes for Ga, and its vacancy, at the Frank partial of vacancy type (As core) in GaAs, by defect", "Cu in place of Ga at the dislocations of GaAs, by dislocation"], "definition": "The defect's energy in the perfect crystal less that at its best place found at the core, each over the same cell without it, so that a positive value means attraction. The defect is defined by the atoms added and removed, and may take any shape. The main value has the Fermi level 58% of the way up each method's own gap, which is about as near to the middle as the clean cores stay neutral in both r²SCAN and HSE06, and on each side the charge that HSE06 makes stable there, among those found. The cores' own bands keep their filling.", "cell": "A periodic cell of 616 atoms, 16.0 Å long along the line, has two straight dislocations of opposite sign, joined by a ribbon of intrinsic stacking fault. Each lies 18 Å from the nearest other, and the cell was strained to cancel its mean stress, except along the line. The two cores are chemically unlike, and can carry opposite charges, which shifts each one's electrostatic potential. One dislocation takes the defect.", "method": "Plane-wave PAW DFT in our DFT code, at 0 K, with no vibrations or spin–orbit coupling. Every run has a cutoff of 330 eV (the middle of its fade, and below the program's default for many elements), with our DFT code's larger frozen core for As, and Gaussian smearing of 0.01 eV. r²SCAN relaxed the structures, at its own lattice. The values in HSE06 and a dielectric-dependent r²SCAN hybrid (8.6% exact exchange, which is 1/ε∞ in r²SCAN) are single points on those. Each supercell's energy follows our DFT code's search for lower electronic states, magnetic ones included. The reference is a perfect supercell of 576 atoms with the same length along the line. Forces are under 0.02 eV/Å, at the k-point (¼, ¼, ¼). Charged cells have Kumagai and Oba's correction, with r²SCAN's static permittivity (a mean of 13.7), and the two cells are aligned by the potential at the atoms farthest from the cores. A charge counts only where our own test finds its carriers bound to the defect, and not spread through the cell or along a core. A carrier that only a hybrid's own relaxation would trap is missed.", "search": "At the core the learned potential PET-MAD made 63 relaxations, from unlike sites and from random leaps. At each charge of the main search another learned potential relaxed 43 starts. DFT relaxed 49 structures: the lowest of those and some sites picked for their strain or bonding, and at other charges its own lowest and some with a bond opened, and some in or beside the form in which the clean core traps a pair of carriers. The perfect crystal was searched likewise, with 9 in DFT.", "known_errors": "This kind of calculation missed its small check against measurements. In Si, r²SCAN binds neutral O 44% and neutral B 90% more strongly than measured, and neutral Au 53% more weakly, though measurements average over sites. A weaker check of sites, mostly against images of nitride alloys, passed with 9 of 10: in eight cases in GaN, AlN and diamond (four from one experiment) r²SCAN puts the solute on the observed side of the core, as its size alone would, and in GaN it picks the dislocation that gathers more Al, but not the one that gathers more Mg. Binding energies in other hosts, and the charge levels, are unchecked. In 15 repeats, a cell with 1.8 times the atoms changed r²SCAN's binding by 0.025 eV (3%) on average, and by up to 0.08 eV (20%) for a charged dopant in GaAs. In 5, a longer line changed it by 0.016 eV (1%) on average. In 29 random cases, two searches from different seeds, one twice as wide and neither with exchanges of atoms, gave main values within 0.05 eV in 25. For a vacancy and an interstitial in SiC they differed by 0.6 and 0.7 eV (19 and 66%). In 6 cases the energy at some charge differed by over 0.1 eV, so the other charges and the levels are less sure. On 67 bindings in 14 semiconductors, r²SCAN in VASP differed by 0.024 eV (2%) on average, and at most by 0.18 eV (43%), for Cu in InP. That leaves out five in which VASP ended in another spin state, and those in which it gave no value. In 58 tests of r²SCAN, PBEsol and RPBE on small cells, these settings gave forces within 0.5% of those at 600 eV with the default cores.", "doubts": ["Some of these results are doubtful; see the notes after them."], "charge": {"at_the_core": 0, "in_the_perfect_crystal": -2}, "binding_energy_eV": {"r²SCAN": 1.35, "HSE06": 1.48, "dielectric-dependent r²SCAN hybrid": 1.36}, "agreement": "All find attraction. They span 0.13 eV, or 9% of their mean size.", "by_charge": {"+3": {"r²SCAN at the core": "not calculated", "r²SCAN in the perfect crystal": "leaves holes in a band"}, "+2": {"r²SCAN at the core": "4 As at 2.36–2.54 Å, 0.0 μB, but not stable while the clean core is neutral, so the core itself may hold these carriers", "r²SCAN in the perfect crystal": "4 As at 2.35–2.38 Å, 0.0 μB, and metastable, as freeing carriers to a band gains 0.09 eV"}, "+1": {"r²SCAN at the core": "4 As at 2.35–2.57 Å, 1.0 μB, but not stable while the clean core is neutral, so the core itself may hold these carriers", "r²SCAN in the perfect crystal": "4 As at 2.36–2.38 Å, 1.0 μB"}, "0": {"r²SCAN at the core": "4 As at 2.36–2.58 Å, 0.0 μB", "r²SCAN in the perfect crystal": "4 As at 2.36–2.37 Å, 0.0 μB", "binding_eV": {"r²SCAN": 1.94, "HSE06": 2.45}}, "−1": {"r²SCAN at the core": "4 As at 2.36–2.60 Å, 1.0 μB", "r²SCAN in the perfect crystal": "4 As at 2.36–2.37 Å, 1.0 μB", "binding_eV": {"r²SCAN": 1.06, "HSE06": 1.25}}, "−2": {"r²SCAN at the core": "4 As at 2.43–2.55 Å, 0.0 μB", "r²SCAN in the perfect crystal": "4 As at 2.35 Å, 0.0 μB", "binding_eV": {"r²SCAN": 0.63, "HSE06": 0.72}}}, "charge_levels": {"about": "Transitions between the charges that count, in eV above the perfect crystal's valence edge, so with no shallow, hydrogen-like ones. HSE06 has only the charges that r²SCAN makes stable, or nearly so, in or near its gap, at the core or in the crystal. The core's are given only within the window in which the clean core stays neutral, as judged by the clean array's bands and by opening or forming a bond to trap two carriers, with like trials of one. Here it's narrowed by a deeper trap, which separate runs found by relaxing a guest's charged form without the guest.", "r²SCAN": {"crystal's_gap": 0.96, "in_the_perfect_crystal": {"+1/0": 0.01, "0/−1": 0.12, "−1/−2": 0.4}, "window": [0.5, 0.77], "at_the_core": "none found", "binding_eV_with_the_Fermi_level_at_the_window's_ends": [1.46, 0.92]}, "HSE06": {"crystal's_gap": 1.36, "in_the_perfect_crystal": {"0/−1": 0.12, "−1/−2": 0.49}, "window": [0.74, 1.06], "at_the_core": "none found", "binding_eV_with_the_Fermi_level_at_the_window's_ends": [1.58, 0.94]}}, "by_place": {"about": "r²SCAN's binding at each unlike place that it relaxed, with the charge 0 there and in the perfect crystal. It leaves out 2 where the defect didn't hold that charge or the other dislocation changed, which may be lower.", "columns": ["x from the core's middle (Å)", "y", "the clean site's volume (% over the crystal's)", "nearest atoms", "binding (eV)"], "rows": [[-0.6, 0.5, 2.6, "4 As at 2.36–2.58 Å", 1.94], [-2.1, 5.0, -2.4, "4 As at 2.35–2.47 Å", 1.63], [-1.6, 3.4, 5.7, "4 As at 2.34–2.39 Å", 1.6], [-3.2, -2.7, 16.5, "4 As at 2.39–2.43 Å", 1.6], [-0.5, 0.2, 8.0, "4 As at 2.37–2.39 Å", 1.5], [-0.6, 0.5, 2.6, "4 As at 2.36–2.58 Å", 1.4], [-0.6, 0.5, 2.6, "4 As at 2.35–2.60 Å", 1.28], [1.4, 5.7, -1.8, "4 As at 2.32–2.34 Å", 1.26], [2.3, 2.4, -2.5, "4 As at 2.33–2.36 Å", 1.21], [-0.7, 1.3, 2.6, "5 As at 2.50–2.98 Å", 1.15], [-0.8, 1.6, 2.6, "4 As at 2.33–2.59 Å", 1.1], [1.2, -3.6, 2.2, "4 As at 2.36–2.37 Å", 0.9], [-3.1, -2.5, 16.5, "4 As at 2.42–2.58 Å", 0.61], [3.5, -0.7, -5.8, "4 As at 2.35–2.38 Å", 0.24], [10.6, 9.0, -0.2, "4 As at 2.35–2.37 Å", 0.1, "between the dislocations"]]}, "structures_in_r²SCAN": {"about": "Of the main states. Atoms are given in Å from the guest, with z along the line, and at the core y normal to {111}. The crystal's nearest neighbours are 2.45 Å apart. A Löwdin charge depends on its basis, and suits only a comparison of the two places.", "clean_core": {"period_ang": 8.02, "in_8.02_ang_of_line": {"rings_of_3_4_5_or_7_atoms": {"5": 7, "7": 7}, "atoms_without_their_four_usual_neighbours": {"As bonded to 1 As and 2 Ga": 1, "As bonded to 1 As and 3 Ga": 5, "As bonded to 3 Ga": 1}}, "shortest_and_longest_bonds_ang": {"Ga–As": [2.4, 2.64], "As–As": [2.52, 2.53]}, "least_and_greatest_bond_angle_deg": [88, 135]}, "at_the_core": {"ang_from_the_core's_middle": 0.8, "side": "away from the extra half-plane (stretched)", "clean_site's_Voronoi_volume_percent_over_the_crystal's": 2.6, "clean_site's_neighbours": {"As": 4}, "electron's_potential_energy_at_the_clean_site_over_the_far_atoms'_eV": -0.0, "nearest_atoms": "4 As at 2.36–2.58 Å", "ang_off_its_site": 1.12, "host_atoms_that_moved_over_0.3_bonds": 3, "Lowdin_charge_e": 0.71, "moment_added_to_the_cell_muB": 0.0, "atoms": ["Cu 0.00 0.00 0.00", "As 0.63 1.01 -2.04", "As 1.72 -1.56 0.55", "As -2.28 -0.68 -0.30", "As 0.55 1.58 1.96", "Ga 0.17 0.02 3.81", "Ga -3.44 0.25 1.65", "As 1.85 -1.69 3.04", "Ga -0.88 2.86 -2.58", "Ga 2.98 2.02 1.77", "Ga -2.66 -3.14 -0.36", "Ga 0.18 -0.15 -4.13", "Ga 2.92 1.95 -2.27", "Ga -3.51 0.15 -2.28", "Ga 4.08 -1.10 -0.12", "Ga 1.76 -3.90 -0.21", "As 4.14 1.30 -0.25", "As -2.28 -0.65 3.71"]}, "in_the_perfect_crystal": {"nearest_atoms": "4 As at 2.35 Å", "ang_off_its_site": 0.0, "host_atoms_that_moved_over_0.3_bonds": 0, "Lowdin_charge_e": 0.74, "moment_added_to_the_cell_muB": 0.0, "charge_correction_eV": 0.22, "atoms": ["Cu 0.00 0.00 0.00", "As 1.11 -0.79 -1.92", "As 1.11 -0.79 1.92", "As 0.00 2.35 0.00", "As -2.22 -0.78 0.00", "Ga 2.24 3.26 0.00", "Ga -3.45 -0.03 -1.94", "Ga -1.12 3.26 1.94", "Ga -1.12 3.26 -1.94", "Ga -3.45 -0.03 1.94", "Ga -2.33 -3.20 0.00", "Ga 0.05 -0.03 3.96", "Ga 0.05 -0.03 -3.96", "Ga 3.41 -0.03 2.02", "Ga 3.41 -0.03 -2.02", "Ga 1.17 -3.20 -2.02", "Ga 1.17 -3.20 2.02"]}}, "notes_on_the_results": {"doubts": ["With the guest replaced by Ga again, the dislocation relaxed up to 0.13 eV below the clean cell in r²SCAN. In every method such a fall is taken off the binding of each state whose core has changed in that way, which for the main one is 0.13 eV in r²SCAN, 0.16 eV in HSE06 and 0.14 eV in the dielectric-dependent r²SCAN hybrid. A state that is only about halfway there is unsure by the whole fall, and a level includes any difference between its two charges' falls."]}, "run_times": ["r²SCAN relaxation of the host alone in the dipole's cell, with a search for lower electronic states, in our DFT code (616 atoms): 56 s on one H200.", "a search of a defect's sites and shapes, with the learned potential PET-MAD, 2 runs (576 to 616 atoms): 145 to 263 s each on 16 vCPUs (AMD EPYC).", "r²SCAN relaxation of the defect in the dipole's cell, with a search for lower electronic states, in our DFT code, 49 runs (616 atoms): 77 to 302 s each on one H100.", "relaxations with a learned potential, and not DFT, 11 runs (576 to 616 atoms): 3 to 10 s each on one shared H100.", "r²SCAN relaxation of the host after the guest has left, in the dipole's cell, with a search for lower electronic states, in our DFT code, 5 runs (616 atoms): 66 to 82 s each on one H100.", "HSE06 single point of the defect in the dipole's cell, with a search for lower electronic states, in our DFT code, 5 runs (616 atoms): 144 to 159 s each on one H100.", "HSE06 single point of the host alone in the dipole's cell, with a search for lower electronic states, in our DFT code (616 atoms): 108 s on one H200.", "HSE06 single point of the host after the guest has left, in the dipole's cell, with a search for lower electronic states, in our DFT code (616 atoms): 114 s on one H100.", "r²SCAN relaxation of carriers that the clean core traps, in the dipole's cell, with a search for lower electronic states, in our DFT code, 2 runs (616 atoms): 76 to 83 s each on one H200.", "HSE06 single point of carriers that the clean core traps, in the dipole's cell, with a search for lower electronic states, in our DFT code (616 atoms): 102 s on one H200.", "r²SCAN relaxation of carriers that the clean core traps, in the dipole's cell, with a search for lower electronic states, in our DFT code, 6 runs (616 atoms): 65 to 167 s each on one H100.", "HSE06 single point of carriers that the clean core traps, in the dipole's cell, with a search for lower electronic states, in our DFT code, 2 runs (616 atoms): 119 to 142 s each on one H100.", "dielectric-dependent r²SCAN hybrid single point of the defect in the dipole's cell, with a search for lower electronic states, in our DFT code (616 atoms): 181 s on one H100.", "dielectric-dependent r²SCAN hybrid single point of the host alone in the dipole's cell, with a search for lower electronic states, in our DFT code (616 atoms): 134 s on one H200.", "dielectric-dependent r²SCAN hybrid single point of the host after the guest has left, in the dipole's cell, with a search for lower electronic states, in our DFT code (616 atoms): 153 s on one H100.", "r²SCAN relaxation of the host alone in the perfect supercell, with a search for lower electronic states, in our DFT code (576 atoms): 41 s on one H100.", "r²SCAN relaxation of the defect in the perfect supercell, with a search for lower electronic states, in our DFT code, 9 runs (576 atoms): 66 to 208 s each on one H100.", "HSE06 single point of the defect in the perfect supercell, with a search for lower electronic states, in our DFT code, 5 runs (576 atoms): 123 to 759 s each on one H100.", "HSE06 single point of the host alone in the perfect supercell, with a search for lower electronic states, in our DFT code (576 atoms): 87 s on one H200.", "dielectric-dependent r²SCAN hybrid single point of the defect in the perfect supercell, with a search for lower electronic states, in our DFT code (576 atoms): 148 s on one H100.", "dielectric-dependent r²SCAN hybrid single point of the host alone in the perfect supercell, with a search for lower electronic states, in our DFT code (576 atoms): 114 s on one H200."]}